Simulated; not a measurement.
{"material": "amorphous SiO₂/largely crystalline HfO₂ with an oxide layer of 75% Dy and 25% Ge", "family": "dipole layers between amorphous silica and largely crystalline hafnia", "design": {"dopant": "Ge", "codopant": "Dy", "share": 75}, "added_cations_1e14_per_cm2": {"Dy": 5.44, "Ge": 1.81}, "method": "Learned potentials made this structure. NEP89 quenched the two films, and PET-MAD relaxed them, and then, with every mass set to 25 u, melted the middle of the stack at 5000 K, held it at 3200 K for 4.5 ps, cooled it to 1400 K in 9 ps and then to 100 K, and relaxed it. r²SCAN in our DFT code at 500 eV (PAW, Γ point, dipole correction) then relaxed it for up to 12 steps, towards 0.12 eV/Å. Atoms tagged 0 stayed where the potentials put them, and those tagged 2 moved as one body. The undoped stacks' and crystalline oxides' values were calculated beforehand in our DFT code, with the same PAW files. A threshold shift is the vacuum step of a blank, which is the same stack with a layer of HfO₂, less this stack's. The learned potential is poor for open 4f shells, so it melted Y in place of Dy, and only the DFT relaxation tells the two apart. There Dy is trivalent, with its 4f electrons held in the core, so their levels are left out of the gap.", "check_against_measurements": "This method missed its check: for six elements, differences between mean shifts were 0.32 V off, where 0.25 was allowed and predicting no change gives 0.44. That supports a large change's direction, and not its size. The other quantities are unchecked. Measured with Dy alone, in other stacks: about −0.25 V from a 1 nm cap, of which an unknown share reached the interface (Van Elshocht et al., Journal of Vacuum Science and Technology B 27, 209, 2009). No measured shift was compared for Ge.", "limits": "There is no silicon channel, gate metal or fixed charge, and the layer was put at the interface by hand. The potentials have no explicit long-range electrostatics. PET-MAD's energies favour large dipoles more than r²SCAN's do, so it probably exaggerates differences between layers. The slab's free faces can set its gap. The melt's height is fixed by an assumed volume for each oxide, which the added thickness mostly repeats.", "note": "This is one small glass. Its step scatters from glass to glass by 0.6 to 1.2 V, depending on the layer, so only the mean of many is a prediction. A state's shares are as our DFT code divides it among the atoms, and another division would give other shares.", "caution": "Some of these results are doubtful; see the notes after them.", "zero_of_the_shifts": "The blank only adds HfO₂ to HfO₂, which should shift nothing, yet its vacuum step lies 0.26 ± 0.05 V from that of the stack with no layer, for an unknown cause. So the zero of these shifts is unsure by about that much, and those from the blank were mostly more negative than the measured ones.", "threshold_shift_of_all_cells_V": {"mean": -0.312, "standard_error": 0.073, "cells": 125, "mean_from_the_stack_with_no_layer": -0.043}, "r2SCAN": {"vacuum_step_hafnia_less_silica_eV": -0.327, "slab_gap_eV": 3.951, "highest_filled_state_shares": {"O": 0.96, "Si": 0.0, "Hf": 0.04, "Ge": 0.0, "Dy": 0.0}, "lowest_empty_state_shares": {"O": 0.53, "Si": 0.01, "Hf": 0.4, "Ge": 0.05, "Dy": 0.01}, "threshold_shift_V": -1.3, "largest_force_left_eV_per_angstrom": 0.077, "dopants": {"Dy": {"effective_coordination_number": 5.01, "oxygen_bond_angstrom": 2.252, "share_of_its_oxygens_on_Si": 0.58, "share_of_its_oxygens_on_Hf": 0.65}, "Ge": {"effective_coordination_number": 4.5, "oxygen_bond_angstrom": 1.829, "share_of_its_oxygens_on_Si": 0.1, "share_of_its_oxygens_on_Hf": 0.9}}, "Si_O_Si_bridges": 39, "oxygens_on_one_Si": 18, "O_O_bonds": 0}, "structure_from_the_learned_potentials": {"cell_angstrom": [10.5, 10.5, 29.0], "elements": "O O O Si O Si Si Si O O O O O O Si O Si Si O O O O O O Si O Si O O Si Si Si O Si O O O Si Si O O O O O O O O Si O O O Si O Si O O O O O O Si O Si O Si O Si O Si O Si O O O O O O O Hf O O O O O O Hf Hf Hf O Hf O Hf O O Hf O O O O O O O O O O Hf O O Hf O O O O Hf O Hf Hf O O O O Hf O Hf O O Hf O O O Hf Hf O O Hf Hf Hf Hf O Hf Hf O O Hf Ge Dy O Dy O O O O O Dy O O Dy O Ge O Dy O O Dy O", "tags": "101000111111111001111000110001010101111100111011101011100000001001110000112112112122122211111222121211211222112211112222212112211111212222212221111111111111111111111", "positions_angstrom": [[6.69, 6.962, 11.27], [4.009, 0.845, 5.743], [2.753, 3.24, 14.717], [4.506, 9.771, 5.858], [3.148, 3.468, 6.21], [2.521, 4.906, 6.806], [3.228, 4.924, 9.807], [9.283, 2.971, 9.206], [3.52, 1.407, 12.776], [1.789, 4.965, 10.558], [9.868, 5.139, 11.435], [1.864, 7.479, 12.614], [9.614, 0.98, 13.108], [4.854, 8.15, 15.029], [6.706, 3.56, 10.634], [4.399, 2.02, 8.103], [7.486, 9.611, 6.049], [4.333, 2.029, 9.711], [6.06, 3.353, 14.602], [3.548, 0.768, 10.3], [10.065, 8.675, 12.691], [7.993, 0.663, 5.908], [10.472, 0.589, 6.292], [8.596, 8.468, 5.635], [3.312, 0.124, 11.788], [6.438, 4.856, 9.682], [9.773, 7.464, 6.191], [3.448, 8.718, 5.146], [9.188, 4.302, 8.32], [0.283, 2.01, 13.577], [3.411, 1.947, 6.805], [7.984, 6.442, 15.22], [0.634, 7.739, 5.301], [0.544, 4.078, 11.154], [2.069, 1.305, 7.464], [7.319, 9.834, 12.738], [4.247, 6.014, 10.466], [1.871, 7.149, 14.202], [0.997, 8.626, 11.832], [8.159, 2.836, 10.367], [2.666, 6.396, 6.098], [0.243, 10.16, 8.688], [8.793, 8.953, 9.965], [3.704, 3.43, 10.171], [7.525, 0.815, 18.724], [9.349, 5.873, 6.118], [5.952, 9.868, 9.743], [2.998, 1.731, 14.294], [0.645, 8.065, 10.326], [8.902, 1.745, 8.186], [5.859, 2.169, 10.346], [9.834, 4.478, 6.832], [1.762, 10.04, 11.77], [6.489, 4.563, 13.681], [0.192, 2.969, 9.966], [1.863, 9.152, 6.987], [10.144, 7.732, 7.768], [6.03, 9.548, 5.276], [9.42, 3.087, 6.026], [0.948, 4.583, 6.98], [9.185, 1.55, 6.586], [3.348, 5.159, 8.164], [5.791, 6.363, 10.038], [7.209, 9.273, 7.612], [2.166, 7.961, 5.872], [6.673, 4.038, 12.148], [10.159, 8.694, 9.146], [7.931, 7.752, 14.207], [1.078, 0.036, 7.348], [4.611, 9.432, 7.455], [5.838, 8.989, 8.41], [5.655, 7.423, 8.798], [1.158, 6.317, 17.596], [3.814, 4.771, 16.917], [1.698, 4.404, 23.801], [1.827, 9.344, 17.437], [8.657, 3.377, 19.279], [4.137, 0.895, 23.851], [0.333, 2.689, 19.098], [0.556, 4.476, 20.116], [1.733, 2.657, 21.844], [6.708, 6.055, 16.121], [1.697, 0.904, 23.798], [6.95, 7.898, 23.802], [7.042, 5.685, 18.738], [5.575, 4.398, 22.328], [0.326, 4.4, 22.326], [8.243, 6.147, 23.426], [4.262, 7.425, 17.506], [6.787, 2.616, 19.653], [8.213, 0.855, 15.696], [3.787, 7.412, 19.368], [5.511, 5.86, 13.763], [4.14, 4.397, 23.852], [5.574, 0.896, 22.329], [9.388, 0.9, 23.854], [3.587, 9.439, 19.334], [1.735, 9.648, 21.844], [0.549, 0.879, 20.06], [9.39, 4.399, 23.851], [9.49, 9.176, 15.888], [1.51, 7.701, 19.944], [9.706, 2.652, 22.036], [7.93, 3.356, 16.62], [10.417, 3.815, 17.313], [8.241, 9.646, 23.427], [9.711, 9.652, 22.038], [4.458, 2.646, 22.038], [5.885, 9.915, 19.164], [5.416, 4.112, 20.185], [6.985, 6.149, 21.842], [9.709, 6.149, 22.032], [2.898, 5.585, 19.431], [4.743, 6.258, 15.772], [5.622, 7.854, 20.146], [8.64, 4.903, 17.799], [8.24, 2.649, 23.428], [4.46, 9.646, 22.036], [6.986, 9.643, 21.845], [6.949, 4.401, 23.798], [1.699, 7.897, 23.795], [8.86, 9.843, 14.003], [1.736, 6.145, 21.839], [0.492, 7.972, 16.576], [7.571, 8.708, 18.719], [4.46, 6.146, 22.035], [0.324, 0.902, 22.328], [5.531, 10.313, 17.299], [10.192, 9.064, 18.481], [5.508, 2.76, 18.038], [1.473, 9.681, 19.39], [3.915, 3.896, 18.698], [9.391, 7.897, 23.848], [5.561, 1.03, 20.261], [0.327, 7.898, 22.323], [5.578, 7.896, 22.328], [2.991, 6.146, 23.424], [2.99, 2.648, 23.427], [4.14, 7.896, 23.852], [7.701, 7.02, 19.854], [2.991, 9.645, 23.426], [6.983, 2.647, 21.845], [6.947, 0.897, 23.798], [8.758, 10.119, 17.645], [1.008, 6.03, 19.366], [8.775, 6.755, 12.154], [10.027, 1.318, 17.549], [1.672, 4.588, 15.923], [1.462, 1.083, 14.215], [0.533, 6.474, 14.834], [8.03, 5.276, 13.99], [10.226, 2.909, 14.858], [1.921, 8.499, 15.122], [6.034, 1.855, 16.141], [2.982, 6.089, 14.687], [4.28, 9.427, 12.174], [5.681, 8.148, 13.043], [9.117, 6.433, 16.397], [9.311, 2.338, 16.26], [2.253, 2.836, 18.55], [3.734, 9.474, 16.331], [3.998, 0.973, 15.339], [0.761, 3.104, 12.462], [7.591, 0.123, 10.688], [9.536, 6.346, 19.242]]}, "structure_after_r2SCAN": {"cell_angstrom": [10.5, 10.5, 29.0], "elements": "O O O Si O Si Si Si O O O O O O Si O Si Si O O O O O O Si O Si O O Si Si Si O Si O O O Si Si O O O O O O O O Si O O O Si O Si O O O O O O Si O Si O Si O Si O Si O Si O O O O O O O Hf O O O O O O Hf Hf Hf O Hf O Hf O O Hf O O O O O O O O O O Hf O O Hf O O O O Hf O Hf Hf O O O O Hf O Hf O O Hf O O O Hf Hf O O Hf Hf Hf Hf O Hf Hf O O Hf Ge Dy O Dy O O O O O Dy O O Dy O Ge O Dy O O Dy O", "tags": "101000111111111001111000110001010101111100111011101011100000001001110000112112112122122211111222121211211222112211112222212112211111212222212221111111111111111111111", "positions_angstrom": [[6.747, 6.942, 11.168], [4.009, 0.845, 5.743], [2.67, 3.316, 14.53], [4.506, 9.771, 5.858], [3.148, 3.468, 6.21], [2.521, 4.906, 6.806], [3.243, 4.938, 9.8], [9.304, 2.971, 9.19], [3.434, 1.46, 12.628], [1.783, 5.026, 10.479], [9.823, 5.144, 11.273], [1.838, 7.543, 12.424], [9.566, 1.073, 12.868], [4.821, 8.242, 14.818], [6.702, 3.564, 10.527], [4.399, 2.02, 8.103], [7.486, 9.611, 6.049], [4.317, 2.043, 9.698], [5.925, 3.512, 14.43], [3.516, 0.766, 10.194], [10.026, 8.783, 12.573], [7.993, 0.663, 5.908], [10.472, 0.589, 6.292], [8.596, 8.468, 5.635], [3.227, 0.156, 11.679], [6.43, 4.834, 9.542], [9.773, 7.464, 6.191], [3.448, 8.718, 5.146], [9.188, 4.302, 8.32], [0.228, 2.081, 13.401], [3.411, 1.947, 6.805], [7.927, 6.569, 14.984], [0.634, 7.739, 5.301], [0.543, 4.129, 11.047], [2.069, 1.305, 7.464], [7.228, 9.966, 12.578], [4.286, 5.998, 10.461], [1.838, 7.198, 14.0], [0.945, 8.701, 11.724], [8.166, 2.838, 10.331], [2.666, 6.396, 6.098], [0.243, 10.16, 8.688], [8.751, 8.965, 9.924], [3.7, 3.442, 10.173], [7.433, 1.002, 18.458], [9.349, 5.873, 6.118], [5.94, 9.874, 9.732], [2.91, 1.806, 14.14], [0.586, 8.049, 10.261], [8.902, 1.745, 8.186], [5.866, 2.164, 10.272], [9.834, 4.478, 6.832], [1.666, 10.127, 11.618], [6.433, 4.68, 13.503], [0.234, 2.968, 9.887], [1.863, 9.152, 6.987], [10.144, 7.732, 7.768], [6.03, 9.548, 5.276], [9.42, 3.087, 6.026], [0.948, 4.583, 6.98], [9.185, 1.55, 6.586], [3.348, 5.159, 8.164], [5.816, 6.329, 9.984], [7.209, 9.273, 7.612], [2.166, 7.961, 5.872], [6.623, 4.083, 12.008], [10.117, 8.707, 9.114], [7.871, 7.865, 13.975], [1.078, 0.036, 7.348], [4.611, 9.432, 7.455], [5.838, 8.989, 8.41], [5.655, 7.423, 8.798], [1.096, 6.465, 17.314], [3.718, 4.904, 16.673], [1.559, 4.615, 23.466], [1.707, 9.545, 17.125], [8.543, 3.564, 18.991], [3.998, 1.106, 23.516], [0.193, 2.872, 18.826], [0.438, 4.664, 19.809], [1.594, 2.869, 21.509], [6.676, 6.125, 15.903], [1.558, 1.115, 23.462], [6.811, 8.11, 23.466], [6.958, 5.87, 18.504], [5.436, 4.609, 21.992], [0.187, 4.612, 21.99], [8.104, 6.358, 23.09], [4.164, 7.518, 17.248], [6.673, 2.794, 19.345], [8.133, 0.996, 15.424], [3.693, 7.566, 19.102], [5.472, 5.985, 13.543], [4.001, 4.608, 23.516], [5.435, 1.108, 21.994], [9.248, 1.111, 23.518], [3.527, 9.608, 18.953], [1.596, 9.86, 21.508], [0.428, 1.067, 19.76], [9.251, 4.61, 23.516], [9.398, 9.303, 15.666], [1.474, 7.902, 19.603], [9.567, 2.863, 21.7], [7.8, 3.484, 16.364], [10.272, 3.976, 17.03], [8.102, 9.858, 23.092], [9.572, 9.863, 21.702], [4.319, 2.858, 21.703], [5.806, 10.071, 18.909], [5.301, 4.311, 19.868], [6.846, 6.361, 21.507], [9.57, 6.361, 21.697], [2.804, 5.737, 19.157], [4.686, 6.358, 15.543], [5.53, 8.042, 19.84], [8.496, 5.079, 17.5], [8.101, 2.86, 23.093], [4.32, 9.857, 21.7], [6.847, 9.855, 21.509], [6.81, 4.612, 23.463], [1.56, 8.109, 23.46], [8.774, 9.993, 13.83], [1.596, 6.357, 21.504], [0.415, 8.111, 16.317], [7.515, 8.881, 18.491], [4.321, 6.358, 21.7], [0.184, 1.114, 21.993], [5.55, 10.38, 17.011], [10.112, 9.24, 18.245], [5.38, 2.901, 17.75], [1.391, 9.887, 19.073], [3.791, 4.026, 18.426], [9.252, 8.108, 23.513], [5.421, 1.224, 19.936], [0.187, 8.109, 21.988], [5.439, 8.107, 21.993], [2.851, 6.357, 23.088], [2.85, 2.86, 23.091], [4.0, 8.107, 23.517], [7.657, 7.189, 19.604], [2.852, 9.857, 23.09], [6.844, 2.858, 21.51], [6.807, 1.109, 23.463], [8.663, 10.269, 17.404], [0.927, 6.217, 19.083], [8.821, 6.851, 11.978], [9.926, 1.473, 17.297], [1.595, 4.686, 15.727], [1.376, 1.144, 14.078], [0.478, 6.533, 14.577], [7.981, 5.381, 13.784], [10.133, 3.013, 14.621], [1.893, 8.551, 14.904], [5.957, 1.952, 15.91], [2.945, 6.138, 14.466], [4.154, 9.443, 12.073], [5.663, 8.231, 12.851], [9.065, 6.609, 16.143], [9.207, 2.5, 16.027], [2.1, 3.024, 18.201], [3.683, 9.564, 16.138], [3.928, 1.06, 15.166], [0.794, 3.168, 12.335], [7.6, 0.222, 10.58], [9.466, 6.533, 18.929]]}, "notes_on_the_results": {"known_limit": "Where our DFT code holds a lanthanide's 4f shell in the core, it uses pslibrary's PAW files with an added f projector. That projector was set by agreement with VASP, so a repeat in VASP isn't wholly independent. "}, "run_times": ["melt and quench of 2 cells with the learned potential PET-MAD, 64 runs (165 atoms): 2,456 to 5,057 s each on 4 vCPUs (AMD EPYC, Intel Xeon).", "r²SCAN relaxation in our DFT code, 128 runs (165 atoms): 150 to 1,393 s each on 16 vCPUs (AMD EPYC, Intel Xeon).", "HSE06 single point in our DFT code, 3 runs (165 atoms): 461 to 1,679 s each on 16 vCPUs (AMD EPYC, Intel Xeon)."]}